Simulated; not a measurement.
{"formula": "YPt2B2C", "space_group": "I4/mmm", "property": "phonon-limited electrical resistivity", "method": {"name": "Harmonic phonons and their coupling to the electrons by linear response in r²SCAN, without spin–orbit coupling, and then the Boltzmann equation, whose result our own script scales to the converged plasma energy", "program": "dft", "known_error": "In our tests it gave 0.35 to 1.6 times the measured resistivities of 37 compounds, and typically 0.85 times."}, "notes": ["The mesh of phonons stands for a supercell 11 Å wide. The electrons' smearing of 0.4 eV, with which the phonons were calculated, can hide a weak charge-density wave. For the sums over the Fermi surface, the phonons and their coupling were interpolated onto a much denser mesh.", "The resistivity that is given without an axis is the inverse of the conductivity's mean over directions, the mean free path is a mean too, and the plasma energy a root mean square.", "Spin–orbit coupling is left out, which may matter with Pt.", "In our tests on 20 superconductors, λ in r²SCAN was typically 1.5 times the value inferred from experiment."], "caution": "Some of these results are doubtful; see the notes after them.", "values": {"resistivity_300K_microohm_cm": 45, "resistivity_by_axis_300K_microohm_cm": {"a": 46, "c": 44}, "resistivity_rise_300K_percent_per_K": 0.39, "resistivity_77K_microohm_cm": 6.7, "resistivity_of_8nm_wire_along_best_of_three_axes_300K_microohm_cm": 58, "current_weighted_mean_free_path_300K_nm": 3.5, "drude_lifetime_300K_fs": 3.9, "electronic_thermal_conductivity_by_wiedemann_franz_300K_W_per_m_K": 16, "plasma_energy_eV": 5.3, "plasma_energy_by_axis_eV": {"a": 5.1, "c": 5.6}, "root_mean_square_fermi_speed_1e6_m_per_s": 0.59, "states_of_both_spins_at_fermi_level_per_eV_per_atom": 0.39, "electron_phonon_coupling_lambda": 1.29, "transport_electron_phonon_coupling": 1.31, "phonon_energy_below_which_half_of_the_transport_coupling_lies_meV": 13, "phonon_energy_below_which_half_of_the_resistivity_at_77K_lies_meV": 9.0}, "structure": {"cell": {"a": 3.777, "c": 10.803}, "sites": [["Y", "2a", 0, 0, 0], ["Pt", "4d", 0, 0.5, 0.25], ["B", "4e", 0, 0, 0.3636], ["C", "2b", 0, 0, 0.5]], "relaxed_in": "r²SCAN", "starting_structure": "a calculated one from the Materials Cloud three-dimensional crystals database, as copied in the data set Massive Atomic Diversity"}, "ground_state": {"method": "r²SCAN", "program": "dft", "energy_above_hull_meV_per_atom": 62, "magnetic_order": "none"}, "notes_on_the_results": {"notes": ["The density of states is averaged over much less than 0.1 eV, and a mean over that range differs from it.", "In μΩ cm, the resistivity is 1207 times the transport coupling, λ_tr, over the square of the plasma energy in eV, times 0.90 for how fully 300 K excites the phonons, and times 0.89 for the rest: the current favours the states that scatter least, and the bands change within kT of the Fermi level. The rise with temperature and the value at 77 K are by Ziman's formula, which at 77 K lay 10 to 80% above the full Boltzmann equation in our tests.", "The wire is a square one along c, the best of three directions at right angles, whose walls scatter every electron diffusely. Wires in other directions may differ: in our two tests on cubic metals, they gave up to 7% more in NiAl, and about twice as much in ReO₃.", "The mean free path isn't scaled to the converged plasma energy, and its convergence with the mesh for the Fermi surface wasn't checked. With an eighth of the points on the mesh for the Fermi surface, the resistivity comes out within 1%, and the wire's differs by under 1%. The full mesh's density of states is within 3% of the converged one. The phonons' own mesh wasn't refined. The phonons were calculated directly at none of the wavevectors that would double the primitive cell, so an instability there could be missed."]}, "run_times": {"this_property": ["r²SCAN single point, 2 runs (6 atoms): 3 s (147 k-points) and 6 s (1,125 k-points) on 4 vCPUs (AMD EPYC).", "r²SCAN relaxation (6 atoms, 512 k-points, 3 steps): 10 s on 4 vCPUs (AMD EPYC).", "r²SCAN DFPT electron–phonon coupling with its ground state, Boltzmann resistivity and Eliashberg equations (6 atoms, 9×9×9 k-mesh, 3×3×3 q-mesh, 22×22×22 fine k- and q-mesh): 18 min on 60 vCPUs (Intel Xeon).", "Together these used 18 vCPU-hours."]}}